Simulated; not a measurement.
{"formula": "Sr2TmWO6", "space_group": "C2/m", "property": "effective masses", "method": {"name": "r²SCAN+U without spin–orbit coupling or phonons, as the bare bands' conductivity masses, averaged over each edge's carriers at 300 K", "program": "Our DFT code and BoltzTraP2 26.3.1"}, "notes": ["A carrier's mass is the harmonic mean over directions.", "The distance to the next band is the least at one k-point, among the states within 0.1 eV of the edge.", "The masses are averaged over magnetic domains.", "Spin–orbit coupling on its heavy atoms can change the masses markedly.", "Real 4f levels, which are left out, can lie within the gap, and then take the place of a band edge.", "The moments are held in their order, which a real crystal may have lost at 300 K. Another order, even of nearly the same energy, can halve or double a heavy mass.", "These masses can depend strongly on the U, and with the same U two codes differed by a quarter in one of our tests. Real carriers in such a crystal may hop as small polarons, which are left out.", "The remaining notes are on the crystal's structure and ground state.", "Tm is calculated as trivalent, with its 4f electrons held in the core, so their moment and levels are left out. Its PAW file is pslibrary's, regenerated with an added f projector that was set by agreement with VASP.", "Tm's empty 4f level may really lie below the conduction band, and narrow the gap.", "VASP's runs for spin–orbit coupling didn't start from the ground state's filling of the orbitals, and with a U they may have ended in others.", "The gap in r²SCAN+U may be too narrow, but a U on Mo or W can also open a gap in a crystal that is really a metal.", "The ground state's values with spin–orbit coupling are our DFT code's without it, plus the changes that VASP finds in r²SCAN+U, since our DFT code can't add it with our PAW files that hold 4f electrons in the core.", "The magnetic orders were compared without spin–orbit coupling, which is strong on W, and can change which is lowest.", "r²SCAN+U can choose the wrong magnetic order, or give one to a crystal that really has none.", "A U can give moments to a compound with one d electron that really has none, as it does the metal SrVO₃, and VO₂, whose ions really pair."], "caution": "Some of these results are doubtful; see the notes after them.", "values": {"electron_mass_mₑ": 1.0, "electron_masses_by_direction_mₑ": {"at 4° from the normal to the bc plane": 0.68, "across that direction": 1.3}, "electron_density_of_states_mass_mₑ": 2.2, "effective_density_of_conduction_states_at_300_K_per_cm3": 8.3e+19, "distance_to_the_next_conduction_band_of_its_spin_eV": 0.11, "hole_mass_mₑ": 5.6, "hole_masses_by_direction_mₑ": {"at 3° from c": 3.9, "along b": 3.9, "at 3° from the normal to the bc plane": 40}, "hole_density_of_states_mass_mₑ": 8.0, "effective_density_of_valence_states_at_300_K_per_cm3": 5.7e+20, "distance_to_the_next_valence_band_of_its_spin_eV": 2.34}, "structure": {"cell": {"a": 9.914, "b": 5.833, "c": 5.854, "beta": 125.79}, "sites": [["Sr", "4i", 0.2483, 0, 0.7345], ["Tm", "2a", 0, 0, 0], ["W", "2d", 0, 0.5, 0.5], ["O", "4i", 0.269, 0, 0.1881], ["O", "8j", 0.0453, 0.2589, 0.3062]], "relaxed_in": "r²SCAN+U (U = 3 eV on W)", "starting_structure": "a calculated one from the Alexandria database"}, "ground_state": {"method": "r²SCAN+U", "program": "our DFT code", "energy_above_hull_meV_per_atom": 3, "magnetic_order_without_4f_moments": "antiferromagnetic"}, "notes_on_the_results": {"notes": ["The magnetic cell is twice as large as the crystal's primitive cell. That folds the bands, so the next band can be the same one, brought from another wavevector.", "The remaining notes are on the crystal's structure and ground state.", "The lowest calculated mixture of competing phases rests on the fitted energy of W, with which that metal's compounds are usually off by 0.1 eV for each of its atoms, and seldom by over 0.3. Alloys and other metal-rich compounds of W are left out in r²SCAN+U, and one of them might lower the mixture."], "on_the_method": {"known_error": "We have no test on magnets or on bands as narrow as its holes', whose masses depend strongly on the functional and the U, and whose real carriers often hop as small polarons."}}, "run_times": {"this_property": ["Our DFT code, r²SCAN+U single point with band energies, 5 runs (20 atoms, 150 k-points, spin-polarised): from 55 s (bands at 98 k-points) to 3.0 min (bands at 320 k-points) on 16 vCPUs (Intel Xeon), summing to 10 min.", "BoltzTraP2, band interpolation and Boltzmann transport (20 atoms, 8 bands, 629 irreducible k-points): 7 s on 4 vCPUs (Intel Xeon).", "Together these used 2.7 vCPU-hours."]}}